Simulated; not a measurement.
{"fragment": "COOH", "formula": "CHO2", "covered_by": "O*, 6 in the cell, or 5.9 a nm²", "face": "Ru(0001)", "about": "Part of a network of reactions for the thermal atomic layer deposition of Ru on itself. The slab was cut from the crystal at rev-vdW-DF2's lattice (a = 2.711, c = 4.276 Å), and is 6.4 Å thick, with its lowest 50% of atoms held. In rev-vdW-DF2's tests of this slab with Cl, CO and an adatom, a finer k-mesh than the energies' moved an energy of adsorption by up to 0.01 eV (0.5%), a wider cell (where the site was the same) by 0.01 eV (0.6%), and more held layers by 0.07 eV (3.3%), where the percentages are of those energies' mean size.", "method": "Plane-wave PAW DFT in our DFT code. rev-vdW-DF2 made the structures and vibrations, from starts that learned potentials proposed, and r²SCAN+rVV10, optB88-vdW and RPBE are single points on those structures. optB88-vdW is close kin to rev-vdW-DF2, so their agreement shows little. RPBE has no dispersion, so it binds large fragments too weakly, to the slab and to each other. A star marks what is adsorbed. Energies are electronic, with no zero-point energy unless they say so. PET-MAD ran with D3 dispersion. The slab is Ru64, with its lowest 32 atoms held, in a cell of 1.02 nm² by 22.5 Å, with a dipole correction. Its k-mesh is 2×2 shifted for structures and 3×3 shifted for energies, which are extrapolated from a Gaussian smearing of 0.2 eV. Each energy had a search for lower electronic states. rev-vdW-DF2's also tested for a magnet, and the other methods have spin only where it found one. In a bond or a structure the slab's atoms are marked (s) and the layer's (l), and z is from the slab's highest atom under the layer alone. Atoms count as bonded within 1.22 times the sum of their covalent radii plus 0.1 Å, and hollows of different stacking aren't told apart. Wavenumbers are with the slab held still, so by the reduced mass the stretch of a bond to one of its atoms is too low, by up to about half where that atom is much the lighter. The layer is held still too, so the stretch of a heavy atom's bond to one of its light atoms can be several times too low. The layer's copies are spectators, and whatever the equation names is added to them. Every structure has that same count, which stay whole on the slab but are arranged anew, and its energy is taken against the layer alone, as its own search arranged it, which needn't be the lowest way. What is added can squeeze the spectators into the rest of a small cell, which can cost more than on a wide face at this coverage. Only a metal atom that is added, bare or in a complex, may bond to spectators, and not if one of its ligands is their like. Any other bond to one counts as another species, and so as another step. Whether such a layer would form, or last at a process's temperature, isn't tested here.", "the_layer_alone_in_rev-vdW-DF2": {"copies_by_their_bonds": {"O to 3 Ru": 6}}, "known_errors": ["Against 9 binding energies of H, O and small molecules on Ru, Rh and Ir, derived from measurements, the mean absolute error was 0.33 eV (29% of the mean size) in rev-vdW-DF2, 0.49 (43%) in r²SCAN+rVV10, 0.33 (29%) in optB88-vdW and 0.29 (25%) in RPBE. In rev-vdW-DF2, all of them were too strong. RPBE's error is mostly that of NH₃ and two alkanes, which it binds too weakly or not at all. In rev-vdW-DF2, 7 differences between them of over 0.2 eV (0.61 on average) were 25% off, and 100% had the right sign. So rev-vdW-DF2 missed our pass mark (0.2 eV and 25%, with differences under 50% off and 85% right in sign). Trends between faces are barely tested. No measured case had a halogen, a precursor or a large ligand, or was on Mo or a compound.", "That check is of clean faces. Among spectators only two values were checked, water's binding among O on Ru and CO's barrier to burning among O on Rh (with 0.44 of a layer, against the measured 0.5), and the mean absolute error was 0.18 eV (20% of the mean size) in rev-vdW-DF2, 0.33 (37%) in r²SCAN+rVV10, 0.18 (21%) in optB88-vdW and 0.27 (30%) in RPBE. These are too few for a pass.", "A lower arrangement may exist. A fragment that is no step's reactant has seldom had such a start.", "Of 161 random states and tops on covered faces, a search twice as long from another seed found one lower by over 0.1 eV for 29 (18%), by 1.12 eV at most, and only a higher one for 25. It found one for 1 of the 2 that had none.", "In 14 random cases with no spin in the narrower cells, VASP's r²SCAN+rVV10 gave the saddles' heights over their two ends within 0.008 eV of this program's on average (1.0% of their mean size), and 0.04 eV at worst."], "search": "The learned potential PET-MAD relaxed 72 starts, and then 32 changes to the lowest. Some were set aside, as it bonded to a spectator (7 starts). Another learned potential relaxed the lowest again. DFT relaxed 5 of the proposed structures.", "reaction": "2 H2O(g) + CH4(g) → COOH* + 3.5 H2(g)", "its_energy_eV": {"covered": {"rev-vdW-DF2": 1.23, "r²SCAN+rVV10": 1.31, "optB88-vdW": 1.16, "RPBE": 2.24, "range": "1.08 eV, 73% of their mean size (0.15 eV without RPBE)", "signs": "agree"}, "clean": {"rev-vdW-DF2": 1.01, "r²SCAN+rVV10": 1.11, "optB88-vdW": 0.96, "RPBE": 1.88}}, "rise_from_the_clean_face_eV": {"rev-vdW-DF2": 0.21, "r²SCAN+rVV10": 0.21, "optB88-vdW": 0.2, "RPBE": 0.37, "range": "0.17 eV, 69% of their mean size (0.01 eV without RPBE)", "signs": "agree"}, "in_rev-vdW-DF2": {"bonded": "O to 1 Ru; C to 1 Ru", "bonded_on_the_clean_face": "O to 1 Ru; C to 1 Ru", "bonds_to_the_slab_Å": {"O1–Ru(s)": [2.13], "C2–Ru(s)": [2.08]}, "own_bonds_Å": {"O1–C2": 1.26, "C2–O3": 1.32, "O3–H4": 0.99}, "bader_charge_e": -0.21, "bader_charges_e": {"O1": -1.06, "C2": 1.31, "O3": -1.08, "H4": 0.61}, "work_function_eV": {"the_layer_alone": 5.8, "with_it": 5.76}, "wavenumbers_cm-1": "86 162 195 299 350 488 690 743 1149 1300 1500 3310", "to_the_nearest_spectators_Å": ["H4–O(l) 1.84", "C2–O(l) 2.64", "C2–O(l) 3.14"], "structure_Å": "O1 0.00 0.00 1.96; C2 -0.89 0.88 1.89; O3 -1.53 1.23 2.99; H4 -2.11 2.00 2.76; Ru(s) 0.33 -0.23 -0.13; Ru(s) -1.05 2.04 0.17; O(l) -2.44 3.06 1.28; O(l) 0.52 2.99 1.15; O(l) -2.29 -1.82 1.11"}, "run_times": ["a search for a fragment's layers with the learned potential PET-MAD (82 atoms): 707 s on 16 vCPUs (AMD EPYC).", "anneals by molecular dynamics, and relaxations with a learned potential, and not DFT (70 atoms): 83 s on one shared H100.", "relaxations with a learned potential, and not DFT, 2 runs (70 to 74 atoms): 1 s each on one shared H100.", "rev-vdW-DF2 relaxation of a slab in our DFT code, 9 runs (70 to 74 atoms): 28 to 246 s each on 16 vCPUs (AMD EPYC, Intel Xeon).", "rev-vdW-DF2 single point on a slab in our DFT code, with a search for lower electronic states, 3 runs (70 to 74 atoms): 16 to 335 s each on 16 vCPUs (AMD EPYC, Intel Xeon).", "a search for a fragment's poses with the learned potential PET-MAD (68 atoms): 152 s on 16 vCPUs (AMD EPYC).", "a search for a fragment's poses among spectators with the learned potential PET-MAD (74 atoms): 188 s on 16 vCPUs (AMD EPYC).", "r²SCAN+rVV10 single point on a slab in our DFT code, with a search for lower electronic states, 2 runs (70 to 74 atoms): 106 to 129 s each on 16 vCPUs (AMD EPYC).", "optB88-vdW single point on a slab in our DFT code, with a search for lower electronic states, 2 runs (70 to 74 atoms): 38 to 86 s each on 16 vCPUs (AMD EPYC).", "RPBE single point on a slab in our DFT code, with a search for lower electronic states, 2 runs (70 to 74 atoms): 28 to 116 s each on 16 vCPUs (AMD EPYC, Intel Xeon).", "rev-vdW-DF2 force constants of an adsorbate by finite differences in our DFT code (74 atoms): 302 s on 16 vCPUs (AMD EPYC)."]}